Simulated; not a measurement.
{"formula": "Rb4CaF6", "space_group": "R-3c", "property": "band gap", "method": {"name": "HSE06, without phonons or spin–orbit coupling, but for the values that name the coupling", "program": "dft"}, "values": {"band_gap_eV": 7.97, "gap_type": "direct", "valence_top_at": "Γ", "conduction_bottom_at": "Γ", "least_direct_gap_eV": 7.97, "band_gap_with_spin_orbit_eV": 7.95}, "structure": {"cell": {"a": 10.722, "c": 13.441}, "sites": [["Rb", "6a", 0, 0, 0.25], ["Rb", "18e", 0.3607, 0, 0.25], ["Ca", "6b", 0, 0, 0], ["F", "36f", 0.0234, 0.181, 0.4022]], "relaxed_in": "r²SCAN", "starting_structure": "a calculated one from the Alexandria database"}, "ground_state": {"method": "r²SCAN", "program": "dft", "energy_above_hull_meV_per_atom": 18, "band_gap_eV": 6.72, "magnetic_order": "none"}, "notes_on_the_results": {"notes": ["The gap with spin–orbit coupling is HSE06's, less the 0.02 eV that the coupling takes from the gap in r²SCAN on this structure."], "on_the_method": {"known_error": "In our tests on 19 halides to which it gave over 6 eV, HSE06 was 2 eV narrower than the measured gap on average."}}, "run_times": {"this_property": ["HSE06 single point with band energies (22 atoms, 3×3×3 k-mesh, bands at 3 k-points): 31 s on 16 vCPUs (Intel Xeon).", "r²SCAN+SOC single point with band energies (22 atoms, 3×3×3 k-mesh, with a search for the band edges over many further k-points): 16 s on 16 vCPUs (Intel Xeon).", "Together these used 13 vCPU-minutes.", "Of these, the runs added for a study of the band edges with spin–orbit coupling (methods run: r²SCAN+SOC) used 4.3 vCPU-minutes.", "A calculation may also rest on runs that weren't added for it."]}}